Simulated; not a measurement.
{"formula": "C6H16CoN10O8", "space_group": "P-1", "property": "Bader charges", "method": {"name": "r²SCAN+rVV10, with Bader's analysis of the density", "program": "our DFT code", "known_error": "In our tests on over 100 crystals, our DFT code's and VASP's mean charges of an element differed by 0.01 e in the median, and by about 0.3 e at most, in perchlorates, where our DFT code's match a calculation with all the electrons."}, "notes": ["Sites are numbered by element in the order of the structure's list, and are given only where an element's atoms differ by 0.05 e or more.", "A Bader charge is not an oxidation state: in a salt it's usually smaller, and in an alloy it also counts how the atoms share the space.", "Our own script averages the atoms' charges, and gives any maximum of the density on a bond between two like atoms of a non-metal or metalloid to those atoms.", "The remaining notes are on the crystal's structure and ground state.", "Without a U, the gap in r²SCAN+rVV10 of a compound with moments on an open d shell can be several times too narrow.", "r²SCAN+rVV10 can choose the wrong magnetic order, or give one to a crystal that really has none."], "caution": "The crystal's structure or ground state is in some doubt; see the notes after the results.", "values": {"mean_charges_e": {"Co": 1.46, "C": 1.25, "O": -1.26, "N": -0.64, "H": 0.47}, "charges_of_unlike_sites_e": {"C1": 1.65, "C2": 0.32, "C3": 1.76, "O1": -1.26, "O2": -1.23, "O3": -1.26, "O4": -1.29, "N1": -0.1, "N2": -0.74, "N3": -0.13, "N4": -0.89, "N5": -1.34, "H1": 0.64, "H2": 0.62, "H3": 0.63, "H4": 0.63, "H5": 0.18, "H6": 0.5, "H7": 0.5, "H8": 0.09}, "mean_basin_volumes_Å3": {"Co": 9.3, "C": 5.7, "O": 15.7, "N": 12.6, "H": 2.8}}, "structure": {"cell": {"a": 5.994, "b": 6.334, "c": 9.281, "alpha": 80.98, "beta": 85.09, "gamma": 77.44}, "sites": [["Co", "1a", 0, 0, 0], ["C", "2i", 0.2729, 0.2817, 0.4542], ["C", "2i", 0.4255, 0.4176, 0.2064], ["C", "2i", 0.4316, 0.7917, 0.8429], ["O", "2i", 0.1171, 0.9002, 0.2094], ["O", "2i", 0.1968, 0.2465, 0.9508], ["O", "2i", 0.2688, 0.7657, 0.9328], ["O", "2i", 0.4829, 0.9732, 0.7924], ["N", "2i", 0.0276, 0.3922, 0.282], ["N", "2i", 0.0719, 0.2364, 0.5079], ["N", "2i", 0.0721, 0.6916, 0.6021], ["N", "2i", 0.2472, 0.3776, 0.3145], ["N", "2i", 0.4652, 0.2486, 0.5247], ["H", "2i", 0.0359, 0.8719, 0.305], ["H", "2i", 0.1169, 0.377, 0.8908], ["H", "2i", 0.2478, 0.9639, 0.2215], ["H", "2i", 0.3164, 0.1712, 0.8857], ["H", "2i", 0.3483, 0.5245, 0.1118], ["H", "2i", 0.3859, 0.73, 0.5321], ["H", "2i", 0.4759, 0.1388, 0.6177], ["H", "2i", 0.4619, 0.4975, 0.7488]], "relaxed_in": "r²SCAN+rVV10", "starting_structure": "a measured one from the Crystallography Open Database"}, "ground_state": {"method": "r²SCAN+rVV10", "program": "our DFT code", "energy_above_hull_meV_per_atom": 172, "magnetic_order": "ferromagnetic", "kind_of_order_is_decided_in_this_method": false}, "notes_on_the_results": {"notes": ["The remaining notes are on the crystal's structure and ground state.", "Its volume ends 6% smaller than in the measured structure from which it began. The calculation leaves out thermal and zero-point expansion.", "The magnetic order is undecided, since the lowest states are too close to rank with confidence."]}, "run_times": {"this_property": ["Our DFT code, r²SCAN+rVV10 single point with Bader charges (41 atoms, 120 k-points, spin-polarised): 74 s on 16 vCPUs (AMD EPYC)."]}}